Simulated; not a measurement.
{"formula": "InP3", "space_group": "R-3m", "property": "surface energy and work function", "of": {"face": "(0 0 0 1)", "termination": "In, with 3 P at 0.09 Å beneath it as cut"}, "method": {"name": "r²SCAN on a slab", "program": "dft", "known_error": "In our r²SCAN tests, work functions were 0.2 eV too low on average and up to 0.7 (37 faces of 16 crystals), and five elements' mean surface energies within 21% of measurement; compounds' are untested."}, "notes": ["The surface stress is rough: in our test on one face of a metal, it went from 0.8 to 1.9 N/m with the mesh and the thickness.", "The cut breaks 12.4 In–P (2.93 Å) bonds per nm², for the two new faces together.", "The slab is bare and stoichiometric. A learned potential (PET-OMat) chose its cut and starting positions, from which r²SCAN relaxed it. A reconstruction may have been missed, and no other thickness was tried."], "caution": "Some of these results are doubtful; see the notes after them.", "structure": {"cell": {"a": 7.487, "c": 10.077}, "sites": [["In", "6c", 0, 0, 0.2284], ["P", "18h", 0.1488, 0.8512, 0.553]], "relaxed_in": "r²SCAN", "starting_structure": "a measured one from the Crystallography Open Database", "slab": {"atoms": 32, "thickness_A": 13.4, "surface_cell": {"a": 7.49, "b": 7.49, "gamma": 120.0}}}, "values": {"surface_energy_J_per_m2": 0.39, "work_function_eV": 5.31, "tensile_surface_stress_averaged_over_directions_N_per_m": 0.4, "outer_atoms_move_out_from_slab_middle_A": {"In": -0.79}}, "ground_state": {"method": "r²SCAN", "program": "dft", "energy_above_hull_meV_per_atom": 54, "magnetic_order": "none"}, "notes_on_the_results": {"notes": ["The atoms of so soft a crystal can stay where the learned potential left them, with forces under the limit, so the outer atoms' moves are unsure."]}, "run_times": {"this_property": ["The learned potential PET-OMat, first guess at the structure, which DFT may not use (8 atoms): 9 s on 4 vCPUs (Intel Xeon).", "The learned potential PET-OMat, screening and relaxations of candidate slabs, 3 runs (at most 112 atoms): from 44 s (1 face) to 4.3 min (13 faces) on 16 vCPUs (AMD EPYC), summing to 6.2 min.", "r²SCAN relaxation in a fixed cell, 4 runs (cell with vacuum): from 15 s (32 atoms, 25 k-points, 5 steps) to 21 s (24 atoms, 35 k-points, 7 steps) on 16 vCPUs (AMD EPYC), summing to 76 s.", "r²SCAN single point, 6 runs: from 12 s (8 atoms, 1,280 k-points) to 25 s (8 atoms, 1,360 k-points) on 16 vCPUs, summing to 2.0 min.", "r²SCAN single point (8 atoms, 1,200 k-points): 29 s on 4 vCPUs (AMD EPYC).", "Together these used 2.6 vCPU-hours.", "These runs were for 4 cuts of its faces together."]}}